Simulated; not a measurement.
{"step": "CH3NH* → CH3N* + H*", "face": "D0₂₃-ZrAl₃(110)", "about": "Part of a network of reactions for the thermal atomic layer deposition of ZrAl3 on itself. The slab was cut from the crystal at rev-vdW-DF2's lattice (a = 4.007, c = 17.296 Å), and is 8.6 Å thick, with its lowest 57% of atoms held and Al outermost. In rev-vdW-DF2 it had the lowest surface energy of 26 endings of 5 low-index faces that aren't polar, each in its smallest cell, at chemical potentials midway between those of the film's equilibria with its two neighbouring solids. In rev-vdW-DF2's tests of this slab with Cl, CO and an adatom, a finer k-mesh than the energies' moved an energy of adsorption by up to 0.03 eV (1.9%), a wider cell (where the site was the same) by 0.01 eV (0.7%), and more held layers by 0.05 eV (3.6%), where the percentages are of those energies' mean size. The film is taken to be this form of the crystal, though it may grow in another, or be amorphous.", "method": "Plane-wave PAW DFT in our DFT code. rev-vdW-DF2 made the structures and vibrations, from starts that learned potentials proposed, and r²SCAN+rVV10, optB88-vdW and RPBE are single points on those structures. optB88-vdW is close kin to rev-vdW-DF2, so their agreement shows little, and RPBE has no dispersion, so it binds large fragments too weakly. A star marks what is adsorbed. Each fragment is alone in its cell on a clean face, where a film that grows is crowded and rough. Energies are electronic, with no zero-point energy unless they say so. The slab is Al66Zr18, with its lowest 48 atoms held, in a cell of 1.47 nm² by 25 Å, with a dipole correction. Its k-mesh is 2×2 shifted for structures and 3×3 shifted for energies, which are extrapolated from a Gaussian smearing of 0.2 eV. Each energy had a search for lower electronic states. rev-vdW-DF2's also tested for a magnet, and the other methods have spin only where it found one. Wavenumbers are with the slab held still, so by the reduced mass the stretch of a bond to one of its atoms is too low, by up to about half where that atom is much the lighter. Reactants and products are each at their lowest found, and apart, from runs that aren't among those timed here. Atoms count as bonded within 1.22 times the sum of their covalent radii plus 0.1 Å, and hollows of different stacking aren't told apart.", "search": "The learned potential PET-MAD began 18 scans and 40 guesses with the bonds half made, and refined the lowest, which it also tried at 24 other places. Another learned potential climbed from 32 copies of the lowest tops. DFT tried 2 of the lowest paths, and a lower one may exist. Moves between sites and conformers are taken to be faster than the step. One calculator jumped between all these structures, which is the likely cause of any warning on its trajectory's energy.", "known_errors": ["Against 15 barriers of small molecules on Ru, Rh, Ir and NiAl, derived from measurements (three are those of functionals that match molecular beams, one of them RPBE), the mean absolute error was 0.41 eV (46% of the mean size) in rev-vdW-DF2, 0.50 (55%) in r²SCAN+rVV10, 0.35 (39%) in optB88-vdW and 0.16 (18%) in RPBE. On average rev-vdW-DF2 put the 7 from the gas 0.56 eV (77%) too low, the 5 splittings on the surface 0.29 eV (31%) too low and the 3 recombinations 0.28 eV (22%) too high. In rev-vdW-DF2, 29 differences between them of over 0.2 eV (0.87 on average) were 58% off, and 86% had the right sign. So rev-vdW-DF2 missed our pass mark (0.2 eV and 25%, with differences under 50% off and 85% right in sign). RPBE met it. Trends between faces are barely tested. No measured case had a halogen, a precursor or a large ligand, or was on Mo or a silicide.", "A random 162 steps were searched again on PET-MAD alone, about three times as hard and from another seed. In rev-vdW-DF2 its top was over 0.1 eV lower (about 14% of a typical barrier) in 24, and that much higher in 11. Only 10 of the lower ones were converged saddles that lead to the products, and those were at most 0.5 eV lower.", "As a test of the program alone, VASP made r²SCAN+rVV10 single points on the same structures for 1099 steps of smaller fragments without spin. Its barriers differed from our DFT code's by a mean 0.004 eV (0.6% of their mean size), and by at most 0.03."], "outcome": "The top is a saddle that was converged on DFT's forces, with a negative curvature along its mode. DFT relaxations from its two sides gave the structures before and after it. Those could stop at 0.05 eV/Å, so either may be a shelf and no true minimum.", "top_above_the_reactants_eV": {"rev-vdW-DF2": 1.34, "r²SCAN+rVV10": 1.49, "optB88-vdW": 1.36, "RPBE": 1.55, "range": "0.21 eV, 15% of their mean size (0.15 eV without RPBE)"}, "reaction_energy_eV": {"rev-vdW-DF2": 0.22, "r²SCAN+rVV10": 0.3, "optB88-vdW": 0.15, "RPBE": 0.45, "range": "0.30 eV, 107% of their mean size (0.15 eV without RPBE)", "signs": "agree"}, "rates": {"about": "By transition-state theory, at kT/h over the highest in free energy of the top and the two sides, with no tunnelling, diffusion or count of equivalent paths. Where two fragments meet, a constant is per site, and is to be multiplied by both coverages. The adsorbate's atoms vibrate harmonically on a rigid slab, with imaginary modes and those under 50 cm⁻¹ raised to that, which understates the entropy of what is loosely bound.", "°C": [200, 300, 400], "forward": {"rev-vdW-DF2_zero_point_change_to_the_top_eV": -0.2, "rev-vdW-DF2_prefactor_over_the_top_at_300_°C_per_s": "7.3e+12", "log10_rate_constant_per_s": {"rev-vdW-DF2": [0.6, 2.8, 4.4], "r²SCAN+rVV10": [-1.0, 1.5, 3.2], "optB88-vdW": [0.5, 2.7, 4.3], "RPBE": [-1.6, 1.0, 2.8], "range": [2.2, 1.8, 1.6], "range_without_RPBE": [1.6, 1.3, 1.2]}}, "backward": {"rev-vdW-DF2_zero_point_change_to_the_top_eV": -0.03, "rev-vdW-DF2_prefactor_over_the_top_at_300_°C_per_s": "1.4e+13", "log10_rate_constant_per_s": {"rev-vdW-DF2": [1.4, 3.5, 5.0], "r²SCAN+rVV10": [0.7, 2.9, 4.5], "optB88-vdW": [0.5, 2.8, 4.4], "RPBE": [1.7, 3.7, 5.2], "range": [1.2, 0.9, 0.8], "range_without_RPBE": [0.9, 0.7, 0.6]}}}, "in_rev-vdW-DF2": {"apart": {"CH3NH*": "N to 2 Al", "CH3N*": "N to 2 Al and 1 Zr", "H*": "H to 2 Al"}, "along_the_path": {"before": {"eV_against_the_top_on_the_structures_mesh": -0.86, "parting_N5–H6_Å": 1.03, "bonded": "N to 2 Al"}, "top": {"eV_against_the_top_on_the_structures_mesh": 0.0, "parting_N5–H6_Å": 1.46, "bonded": "N to 2 Al and 1 Zr; H to 1 Zr"}, "after": {"eV_against_the_top_on_the_structures_mesh": -1.02, "parting_N5–H6_Å": 2.59, "bonded": "N to 2 Al and 1 Zr; H to 2 Al and 1 Zr"}}, "at_the_top": {"bonds_to_the_slab_Å": {"N5–Al(s)": [1.93, 1.95], "N5–Zr(s)": [2.55], "H6–Zr(s)": [1.97]}, "own_bonds_Å": {"C1–H2": 1.1, "C1–H3": 1.1, "C1–H4": 1.1, "C1–N5": 1.49}, "bader_charge_e": -1.45, "bader_charges_e": {"C1": 0.3, "H2": 0.0, "H3": 0.01, "H4": 0.01, "N5": -1.65, "H6": -0.12}, "work_function_eV": {"clean": 4.21, "with_it": 3.99}, "d_band_centre_of_the_bonded_atoms_when_clean_eV": 1.24, "largest_move_of_a_slab_atom_Å": 0.16, "wavenumbers_cm-1": "1245i 127 151 213 273 355 414 558 983 1088 1109 1392 1437 1443 1594 2895 2954 2990", "structure_Å": "C1 0.00 0.00 2.09; H2 -0.27 -1.00 2.46; H3 -0.67 0.74 2.55; H4 1.04 0.21 2.40; N5 -0.13 0.07 0.60; H6 0.78 -1.07 0.48; Zr(s) 0.94 -0.94 -1.48; Al(s) -1.77 -0.48 -0.26; Al(s) 0.44 1.71 -0.26"}}, "run_times": ["a search for a fragment's poses with the learned potential PET-MAD (90 atoms): 184 s on 16 vCPUs (Intel Xeon).", "a search for a step's saddles with the learned potential PET-MAD (90 atoms): 1,293 s on 16 vCPUs (AMD EPYC).", "rev-vdW-DF2 search for a saddle and its ends in our DFT code, with the learned potential PET-MAD choosing the steps (90 atoms): 775 s on 16 vCPUs (AMD EPYC).", "rev-vdW-DF2 relaxation of a slab in our DFT code (84 atoms): 34 s on 16 vCPUs (Intel Xeon).", "rev-vdW-DF2 single point on a slab in our DFT code, with a search for lower electronic states, 3 runs (84 to 90 atoms): 63 to 479 s each on 16 vCPUs (AMD EPYC, Intel Xeon).", "r²SCAN+rVV10 single point on a slab in our DFT code, with a search for lower electronic states, 2 runs (84 to 90 atoms): 99 to 138 s each on 16 vCPUs (AMD EPYC).", "optB88-vdW single point on a slab in our DFT code, with a search for lower electronic states, 2 runs (84 to 90 atoms): 56 to 88 s each on 16 vCPUs (AMD EPYC, Intel Xeon).", "RPBE single point on a slab in our DFT code, with a search for lower electronic states, 2 runs (84 to 90 atoms): 31 to 42 s each on 16 vCPUs (AMD EPYC, Intel Xeon).", "searches for saddles and their ends with a learned potential, and not DFT (90 atoms): 18 s on one shared H100.", "rev-vdW-DF2 force constants of an adsorbate by finite differences in our DFT code (90 atoms): 1,143 s on 16 vCPUs (Intel Xeon)."]}